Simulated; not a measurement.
{"step": "CH3C(CH)NH2* → CH2C(CH)NH2* + H*", "face": "θ-CuAl₂(101)", "about": "Part of a network of reactions for the thermal atomic layer deposition of CuAl2 on itself. The slab was cut from the crystal at rev-vdW-DF2's lattice (a = 6.044, c = 4.870 Å), and is 6.3 Å thick, with its lowest 42% of atoms held and Al and Cu outermost. In rev-vdW-DF2 its surface energy is 20% above that of the lowest face that was tried, (001), at chemical potentials midway between those of the film's equilibria with its two neighbouring solids. In rev-vdW-DF2's tests of this slab with Cl, CO and an adatom, a finer k-mesh than the energies' moved an energy of adsorption by up to 0.03 eV (2.5%), a wider cell (where the site was the same) by 0.01 eV (1.1%), and more held layers by 0.11 eV (10.4%), where the percentages are of those energies' mean size. By rev-vdW-DF2's static energies this ending would take up more Al even at the film's Al-poor limit, so a lone fragment here binds to a face that would probably be partly covered. The film is taken to be this form of the crystal, though it may grow in another, or be amorphous.", "method": "Plane-wave PAW DFT in our DFT code. rev-vdW-DF2 made the structures and vibrations, from starts that learned potentials proposed, and r²SCAN+rVV10, optB88-vdW and RPBE are single points on those structures. optB88-vdW is close kin to rev-vdW-DF2, so their agreement shows little, and RPBE has no dispersion, so it binds large fragments too weakly. A star marks what is adsorbed. Each fragment is alone in its cell on a clean face, where a film that grows is crowded and rough. Energies are electronic, with no zero-point energy unless they say so. The slab is Al48Cu24, with its lowest 30 atoms held, in a cell of 1.41 nm² by 25 Å, with a dipole correction. Its k-mesh is 2×2 shifted for structures and 3×3 shifted for energies, which are extrapolated from a Gaussian smearing of 0.2 eV. Each energy had a search for lower electronic states. rev-vdW-DF2's also tested for a magnet, and the other methods have spin only where it found one. Wavenumbers are with the slab held still, so by the reduced mass the stretch of a bond to one of its atoms is too low, by up to about half where that atom is much the lighter. Reactants and products are each at their lowest found, and apart, from runs that aren't among those timed here. Atoms count as bonded within 1.22 times the sum of their covalent radii plus 0.1 Å, and hollows of different stacking aren't told apart.", "search": "The learned potential PET-MAD began 18 scans and 40 guesses with the bonds half made, and refined the lowest, which it also tried at 24 other places. Another learned potential climbed from 32 copies of the lowest tops. DFT tried 1 of the lowest paths, and a lower one may exist. Moves between sites and conformers are taken to be faster than the step. One calculator jumped between all these structures, which is the likely cause of any warning on its trajectory's energy.", "known_errors": ["Against 15 barriers of small molecules on Ru, Rh, Ir and NiAl, derived from measurements (three are those of functionals that match molecular beams, one of them RPBE), the mean absolute error was 0.41 eV (46% of the mean size) in rev-vdW-DF2, 0.50 (55%) in r²SCAN+rVV10, 0.35 (39%) in optB88-vdW and 0.16 (18%) in RPBE. On average rev-vdW-DF2 put the 7 from the gas 0.56 eV (77%) too low, the 5 splittings on the surface 0.29 eV (31%) too low and the 3 recombinations 0.28 eV (22%) too high. In rev-vdW-DF2, 29 differences between them of over 0.2 eV (0.87 on average) were 58% off, and 86% had the right sign. So rev-vdW-DF2 missed our pass mark (0.2 eV and 25%, with differences under 50% off and 85% right in sign). RPBE met it. Trends between faces are barely tested. No measured case had a halogen, a precursor or a large ligand, or was on Mo or a silicide.", "A random 162 steps were searched again on PET-MAD alone, about three times as hard and from another seed. In rev-vdW-DF2 its top was over 0.1 eV lower (about 14% of a typical barrier) in 24, and that much higher in 11. Only 10 of the lower ones were converged saddles that lead to the products, and those were at most 0.5 eV lower.", "As a test of the program alone, VASP made r²SCAN+rVV10 single points on the same structures for 1099 steps of smaller fragments without spin. Its barriers differed from our DFT code's by a mean 0.004 eV (0.6% of their mean size), and by at most 0.03."], "outcome": "The top is a saddle that was converged on DFT's forces, with a negative curvature along its mode. DFT relaxations from its two sides gave the structures before and after it. Those could stop at 0.05 eV/Å, so either may be a shelf and no true minimum.", "top_above_the_reactants_eV": {"rev-vdW-DF2": 1.14, "r²SCAN+rVV10": 1.22, "optB88-vdW": 1.13, "RPBE": 1.26, "range": "0.13 eV, 11% of their mean size (0.09 eV without RPBE)"}, "reaction_energy_eV": {"rev-vdW-DF2": 0.4, "r²SCAN+rVV10": 0.35, "optB88-vdW": 0.42, "RPBE": 0.38, "range": "0.07 eV, 18% of their mean size (0.07 eV without RPBE)", "signs": "agree"}, "rates": {"about": "By transition-state theory, at kT/h over the highest in free energy of the top and the two sides, with no tunnelling, diffusion or count of equivalent paths. Where two fragments meet, a constant is per site, and is to be multiplied by both coverages. The adsorbate's atoms vibrate harmonically on a rigid slab, with imaginary modes and those under 50 cm⁻¹ raised to that, which understates the entropy of what is loosely bound.", "°C": [200, 300, 400], "forward": {"rev-vdW-DF2_zero_point_change_to_the_top_eV": -0.18, "rev-vdW-DF2_prefactor_over_the_top_at_300_°C_per_s": "1.1e+12", "log10_rate_constant_per_s": {"rev-vdW-DF2": [1.7, 3.6, 4.9], "r²SCAN+rVV10": [0.9, 2.9, 4.3], "optB88-vdW": [1.8, 3.6, 4.9], "RPBE": [0.4, 2.5, 3.9], "range": [1.4, 1.1, 1.0], "range_without_RPBE": [0.9, 0.7, 0.6]}}, "backward": {"rev-vdW-DF2_zero_point_change_to_the_top_eV": -0.03, "rev-vdW-DF2_prefactor_over_the_top_at_300_°C_per_s": "2.8e+12", "log10_rate_constant_per_s": {"rev-vdW-DF2": [4.9, 6.2, 7.2], "r²SCAN+rVV10": [3.5, 5.0, 6.2], "optB88-vdW": [5.1, 6.4, 7.3], "RPBE": [3.3, 4.9, 6.1], "range": [1.8, 1.5, 1.2], "range_without_RPBE": [1.6, 1.4, 1.1]}}}, "in_rev-vdW-DF2": {"apart": {"CH3C(CH)NH2*": "C to 1 Al and 1 Cu; N to 1 Al", "CH2C(CH)NH2*": "C to 1 Al and 1 Cu; C to 1 Al", "H*": "H to 1 Al and 1 Cu"}, "along_the_path": {"before": {"eV_against_the_top_on_the_structures_mesh": -1.16, "parting_C4–H5_Å": 1.1, "bonded": "C to 1 Al and 1 Cu; N to 1 Al"}, "top": {"eV_against_the_top_on_the_structures_mesh": 0.0, "parting_C4–H5_Å": 1.85, "bonded": "C to 1 Al and 1 Cu; H to 1 Al; N to 1 Al"}, "after": {"eV_against_the_top_on_the_structures_mesh": -0.46, "parting_C4–H5_Å": 4.65, "bonded": "C to 1 Al and 1 Cu; H to 1 Al and 1 Cu; N to 1 Al"}}, "at_the_top": {"bonds_to_the_slab_Å": {"C1–Al(s)": [2.0], "C1–Cu(s)": [2.1], "H5–Al(s)": [1.72], "N8–Al(s)": [2.11]}, "own_bonds_Å": {"C1–C3": 1.42, "C3–C4": 1.38, "C3–N8": 1.46}, "bader_charge_e": -1.48, "bader_charges_e": {"C1": -0.8, "C3": 0.25, "C4": -0.06, "N8": -1.22}, "work_function_eV": {"clean": 4.6, "with_it": 4.22}, "d_band_centre_of_the_bonded_atoms_when_clean_eV": -3.3, "largest_move_of_a_slab_atom_Å": 0.23, "wavenumbers_cm-1": "573i 106 148 215 277 306 351 450 514 561 603 624 734 771 828 849 975 1026 1086 1137 1160 1276 1406 1518 1558 2996 3056 3149 3278 3380", "structure_Å": "C1 0.00 0.00 1.38; H2 -0.74 -0.64 1.88; C3 1.24 0.02 2.07; C4 1.73 -0.95 2.92; H5 2.40 -2.09 1.63; H6 1.05 -1.71 3.32; H7 2.69 -0.82 3.43; N8 2.22 0.98 1.56; H9 1.89 1.95 1.66; H10 3.11 0.92 2.07; Cu(s) 0.55 -0.89 -0.44; Al(s) -0.77 1.27 0.05; Al(s) 2.33 -2.60 -0.01; Al(s) 2.65 0.83 -0.50"}}, "doubts": ["Some of these results are doubtful; see the notes after them."], "notes_on_the_results": {"doubts": ["CH2C(CH)NH2* moves an atom of the slab by 1.0 Å, so it doesn't simply lie on the face as that was cut."]}, "run_times": ["a search for a fragment's poses with the learned potential PET-MAD (82 atoms): 467 s on 16 vCPUs (Intel Xeon).", "a search for a step's saddles with the learned potential PET-MAD (82 atoms): 1,387 s on 16 vCPUs (AMD EPYC).", "rev-vdW-DF2 search for a saddle and its ends in our DFT code, with the learned potential PET-MAD choosing the steps (82 atoms): 725 s on 16 vCPUs (Intel Xeon).", "rev-vdW-DF2 relaxation of a slab in our DFT code (72 atoms): 53 s on 16 vCPUs (Intel Xeon).", "rev-vdW-DF2 single point on a slab in our DFT code, with a search for lower electronic states, 3 runs (72 to 82 atoms): 18 to 529 s each on 16 vCPUs (AMD EPYC, Intel Xeon).", "r²SCAN+rVV10 single point on a slab in our DFT code, with a search for lower electronic states, 2 runs (72 to 82 atoms): 322 to 405 s each on 16 vCPUs (Intel Xeon).", "optB88-vdW single point on a slab in our DFT code, with a search for lower electronic states, 2 runs (72 to 82 atoms): 32 to 54 s each on 16 vCPUs (AMD EPYC, Intel Xeon).", "RPBE single point on a slab in our DFT code, with a search for lower electronic states, 2 runs (72 to 82 atoms): 27 to 41 s each on 16 vCPUs (AMD EPYC).", "searches for saddles and their ends with a learned potential, and not DFT (82 atoms): 21 s on one shared H100.", "rev-vdW-DF2 force constants of an adsorbate by finite differences in our DFT code, 2 runs (82 atoms): 891 to 1,271 s each on 16 vCPUs (Intel Xeon)."]}